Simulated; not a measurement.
{"formula": "NdIrSi", "space_group": "P2_13", "property": "plasma frequency and Fermi velocity", "method": {"name": "r²SCAN", "program": "Our DFT code and BoltzTraP2 26.3.1", "known_error": "In our tests on 28 metals, its plasma frequencies missed the measured ones by 13% in the median and were mostly too high, most of all in the magnets Fe and FeSn, at 1.7 and 2.6 times the measured."}, "notes": ["BoltzTraP2 interpolated the bands from 60 irreducible k-points. The sums over the Fermi surface are at 300 K, without spin–orbit coupling. The plasma frequency is Drude's, unscreened. All electrons are taken to have one mean free path λ, which isn't calculated. Correlations that make electrons heavier are left out.", "The remaining notes are on the crystal's structure and ground state.", "Nd is calculated as trivalent, with its 4f electrons held in the core, so their moment and levels are left out. Its PAW file is pslibrary's, regenerated with an added f projector that was set by agreement with VASP.", "The ground state's values with spin–orbit coupling are our DFT code's without it, plus the changes that VASP finds in r²SCAN, since our DFT code can't add it with our PAW files that hold 4f electrons in the core."], "caution": "The crystal's structure or ground state is in some doubt; see the notes after the results.", "structure": {"cell": {"a": 6.332}, "sites": [["Nd", "4a", 0.1235, 0.1235, 0.1235], ["Ir", "4a", 0.4312, 0.4312, 0.4312], ["Si", "4a", 0.8374, 0.8374, 0.8374]], "relaxed_in": "r²SCAN", "starting_structure": "a calculated one from the Materials Project"}, "values": {"plasma_frequency_eV": 2.65, "rms_fermi_velocity_1e5_m_per_s": 4.62, "resistivity_times_mean_free_path_1e-16_ohm_m2": 32.9}, "ground_state": {"method": "r²SCAN", "program": "our DFT code", "energy_above_hull_meV_per_atom": 0, "magnetic_order_without_4f_moments": "none"}, "notes_on_the_results": {"notes": ["On their own k-mesh, these sums have 0.27 states per eV and atom at the Fermi level.", "The remaining notes are on the crystal's structure and ground state.", "Learned potentials relaxed some other structures of this formula and put them higher, and DFT didn't calculate them, so one may still be lower."]}, "run_times": {"this_property": ["Our DFT code, r²SCAN single point with band energies (12 atoms, 250 k-points, bands at 35 k-points): 33 s on 4 vCPUs (AMD EPYC).", "Our DFT code, r²SCAN single point with band energies, 2 runs (12 atoms, 250 k-points): 8 s (bands at 60 k-points) and 27 s (bands at 320 k-points) on 16 vCPUs (AMD EPYC).", "BoltzTraP2, band interpolation and Boltzmann transport, 2 runs (12 atoms, 6 bands): 4 s (35 irreducible k-points) and 4 s (60 irreducible k-points) on 4 vCPUs (AMD EPYC).", "Together these used 12 vCPU-minutes."]}}